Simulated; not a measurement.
{"formula": "LiAg3Ir2O6", "space_group": "C2/m", "property": "relaxed structure and formation energy", "method": {"name": "r²SCAN", "program": "Our DFT code, and our DFT code for spin–orbit coupling, in r²SCAN's locally collinear form", "known_error": "On oxides and halides in our tests, it missed measured formation enthalpies by 0.07 eV per atom and volumes by 1% on average. Its competing phases and elements may have used any of our builds. Put on one zero, their energies agreed within 0.13 meV per atom in nine of ten, but about one magnetic run in fifty ended in another state."}, "notes": ["The hull is built from a list of measured and predicted phases of these elements, in the same method. Most of those were relaxed by a learned potential and then loosely by DFT, which in a few left the potential's cell as it was.", "In our tests the cohesive energies of 22 transition metals missed by 0.4 eV per atom on average, and a compound carries its elements' errors in proportion.", "The states at the Fermi level are averaged over about 0.1 eV.", "A label such as Ag1 counts that element's sites, in the structure's order.", "The formation energy is relative to bcc Li, fcc Ag, fcc Ir and O₂ molecules.", "Our list of phases has no other structure of this formula, so none was compared.", "Without a U, r²SCAN can turn an insulating oxide or halide with moments into a metal.", "The magnetic orders were compared without spin–orbit coupling, which is strong on Ir, and can change which is lowest.", "r²SCAN can give a metal moments that are too large, or that the real one lacks, and can choose the wrong order."], "structure": {"cell": {"a": 5.301, "b": 9.117, "c": 6.527, "beta": 105.65}, "sites": [["Li", "2a", 0, 0, 0], ["Ag", "2d", 0, 0.5, 0.5], ["Ag", "4h", 0, 0.171, 0.5], ["Ir", "4g", 0, 0.3331, 0], ["O", "4i", 0.4079, 0, 0.1655], ["O", "8j", 0.1228, 0.1769, 0.835]], "relaxed_in": "r²SCAN", "before_relaxation": {"source": "a measured one from the Crystallography Open Database", "space_group": "C2/m", "cell": {"a": 5.287, "b": 9.15, "c": 6.503, "beta": 106.07}, "sites": [["Li", "2a", 0, 0, 0], ["Ag", "2d", 0, 0.5, 0.5], ["Ag", "4h", 0, 0.168, 0.5], ["Ir", "4g", 0, 0.3339, 0], ["O", "4i", 0.405, 0, 0.19], ["O", "8j", 0.105, 0.168, 0.834]]}}, "values": {"formation_energy_eV_per_atom": -0.792, "energy_above_hull_meV_per_atom": 24, "cohesive_energy_eV_per_atom": 4.25, "band_gap_eV": 0.0, "states_at_fermi_level_per_eV_per_atom": 0.24, "unenhanced_sommerfeld_coefficient_mJ_per_K2_per_mol_of_atoms": 0.56, "density_g_per_cm3": 8.87, "volume_Å3_per_atom": 12.66, "magnetic_order": "ferromagnetic", "kind_of_order_is_decided_in_this_method": true, "net_moment_μB_per_formula_unit": 2.0, "formation_energy_with_spin_orbit_eV_per_atom": -0.817, "band_gap_with_spin_orbit_eV": 0.0, "states_at_fermi_level_with_spin_orbit_per_eV_per_atom": 0.09, "dimensions_of_bonding": 3, "is_polar": false, "nearest_neighbours_Å": {"Ir–O": 2.0, "Ag–O": 2.1, "Li–O": 2.14}, "neighbours": {"Li": "6 O at 2.14 Å [LiO₆ octahedron, angles 81 to 99°]", "Ag1": "2 O at 2.10 Å (180° apart) and 6 Ag (2 at 3.00 and 4 at 3.07 Å)", "Ag2": "2 O at 2.11 Å (177° apart) and 6 Ag at 3.00 to 3.12 Å", "Ir": "6 O at 2.00 Å [IrO₆ octahedron, angles 80 to 96°]", "O1": "2 Ir at 2.00 Å, 1 Ag at 2.10 Å and 1 Li at 2.14 Å", "O2": "2 Ir at 2.00 Å, 1 Ag at 2.11 Å and 1 Li at 2.14 Å"}, "shortest_distances_of_other_pairs_Å": {"Li–Ir": 3.04, "Ir–Ir": 3.04, "Ag–Ir": 3.58, "Li–Ag": 3.61}, "lowest_mixture_of_other_formulas": [{"formula": "IrO2", "space_group": "P4_2/mnm", "share_of_atoms": 0.438, "formation_energy_eV_per_atom": -0.949, "structure_is_from": "the Materials Project"}, {"formula": "Li4IrO5", "space_group": "P-1", "share_of_atoms": 0.208, "formation_energy_eV_per_atom": -1.69, "structure_is_by_analogy": true}, {"formula": "Ag2O", "space_group": "Pn-3m", "share_of_atoms": 0.188, "formation_energy_eV_per_atom": -0.148, "structure_is_from": "the Materials Project"}, {"formula": "Ag3O", "space_group": "P-31m", "share_of_atoms": 0.167, "formation_energy_eV_per_atom": -0.128, "structure_is_from": "the Materials Project"}], "energy_above_that_mixture_meV_per_atom": 24}, "measured": ["Measured at 298 K: a = 5.287 Å, b = 9.150 Å, c = 6.503 Å and β = 106.07° (Bette et al., Dalton Transactions, 2019; COD 7700108). The relaxed volume is 0.5% larger. In the measured cell, the relaxed fractional coordinates put every atom within 0.17 Å of its measured place. One Ag atom's 2 nearest O in the measured crystal lie at a mean of 1.94 Å, and in the relaxed one the same atoms lie at a mean of 2.10 Å. One Ir atom's 6 nearest O in the measured crystal lie at a mean of 2.07 Å, and in the relaxed one the same atoms lie at a mean of 2.00 Å. Either the calculation or the measurement may be at fault, since published coordinates are often much less sure than the cell.", "The measured magnetic order is antiferromagnetic, incommensurate with the lattice, at 52 mK, by muon spin relaxation, on a powder (Chakraborty et al., arXiv:2104.10057, 2021).", "A real order can be non-collinear, or repeat over a longer distance than any of the few arrangements that are calculated.", "Measured: volume 12.60 Å³/atom (298 K, diffraction)."], "notes_on_the_results": {"notes": ["DFT reaches this structure both by itself and after a learned potential has taken the relaxation's first steps. No distortion of lower symmetry was looked for, except any that an order of spins or orbitals brings, so the crystal may be unstable against one.", "The values with spin–orbit coupling rest on a further run, with no atom moved and the spins started along c. All the others leave it out. In our tests on six compounds, our DFT code and VASP differed by 0.01 eV per atom on average in the coupling's effect on the formation energy. The states vary steeply with energy near the Fermi level, so their average can be far from the density at that level itself.", "Through its 6 O, Li shares edges with 6 Ir. Through its 6 O, Ir shares edges with 3 Li and 3 Ir. That count leaves out Ag.", "The relaxed crystal is itself among the listed phases, one from the Materials Project, and the Materials Project or the COD lists a sample in its space group.", "It has no gap, as the valence and conduction bands overlap, by at least 0.21 eV.", "With spin–orbit coupling it has no gap, as the valence and conduction bands, of both spins together, overlap by at least 0.03 eV. Without it there is none, as they overlap by at least 0.21 eV. The two overlaps come from different k-points, so a change in them needn't all be the coupling's.", "The spins' common axis was held where it started, and another may be lower in energy.", "With spin–orbit coupling, Ir's spin density can point many ways within each atom, and r²SCAN has no unique form for that. The run with it takes the locally collinear form, which follows the spin's direction at each point. The gap and Ir's spin can depend strongly on that choice, and on the code. The projected form, which is our DFT code's default and takes only the spin along one axis, tends to give narrower gaps, and the multicollinear form wider ones. None is known to be the most accurate. We haven't tested this form's energies or densities of states against another code."]}, "run_times": {"relaxation_and_ground_state": ["Our DFT code, r²SCAN single point, 3 runs (12 atoms): from 11 s (192 k-points, light settings) to 14 s (80 k-points, spin-polarised) on 4 vCPUs (AMD EPYC), summing to 38 s.", "Our DFT code, r²SCAN single point, 18 runs (spin-polarised): from 6 s (12 atoms, 192 k-points, light settings) to 3.3 min (48 atoms, 192 k-points) on 16 vCPUs (AMD EPYC), summing to 8.3 min.", "Our DFT code, r²SCAN relaxation, 5 runs (spin-polarised): from 17 s (12 atoms, 100 k-points, 9 steps) to 3.9 min (48 atoms, 72 k-points, 8 steps) on 16 vCPUs (AMD EPYC), summing to 6.0 min.", "Our DFT code, r²SCAN single point, 2 runs (spin-polarised, light settings): 21 s (24 atoms, 96 k-points) and 63 s (12 atoms, 192 k-points) on 16 vCPUs (AMD EPYC).", "Our DFT code, r²SCAN single point with band energies, 5 runs (12 atoms, 768 k-points, spin-polarised): from 24 s (bands at 28 k-points) to 45 s (bands at 449 k-points) on 16 vCPUs (AMD EPYC), summing to 2.5 min.", "Our DFT code, r²SCAN single point with band energies (12 atoms, 135 k-points, bands at 21 k-points, with the density of states on a finer mesh, spin-polarised): 3.0 min on 4 vCPUs (Intel Xeon).", "Our DFT code, r²SCAN+SOC single point with band energies (12 atoms, 135 k-points, bands at 21 k-points, with a search for the band edges over many further k-points, with the density of states on a finer mesh): 46 min on 4 vCPUs (Intel Xeon).", "Together these used 8.2 vCPU-hours."]}}